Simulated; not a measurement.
{"material": "amorphous Sc₀.₆Nb₀.₄O₁.₉ on GaN", "family": "amorphous insulators on GaN and silicon carbide", "design": {"channel": "GaN", "host": "Sc", "guest": "Nb", "share": 0.4, "nitrogen": 0}, "what": "one periodic stack of amorphous Sc₀.₆Nb₀.₄O₁.₉ and GaN(0001), with two interfaces", "formula": "Ga120Nb15Sc23H18N120O81", "method": "Quenched from the melt with the learned potential PET-MAD, and partly relaxed in r²SCAN with the channel's inner planes held. The barriers use this stack's line-up, HSE06 edges for the channel, and dielectric-dependent PBE0 edges for the vibrating glass. The channel is two mirrored halves, whose backs are capped with hydrogen and face each other across a gap.", "check_against_measurements": {"summary": "Barriers for holes were compared with 18 photoemission values from three groups, mostly of simple oxides on GaN. A change of insulator within one group's values was 0.63 eV off, against 1.03 eV for predicting no change, but among the metal oxides alone it was hardly better than predicting no change. Barriers for electrons failed the same check (1.6 eV off, no better than no change), and oxynitrides, the interface's own dipole and the other properties are unchecked.", "properties": {"barrier for holes": {"bar": "missed, with an error in a change of 0.63 eV, where 0.5 was allowed and predicting no change gives 1.03", "least_change_taken_as_resolved": "0.65 eV"}}, "failed": {"barrier for electrons": "an error in a change of 1.63 eV, against a bar of 0.50 and 1.60 for predicting no change"}}, "caveats": ["The hybrid's gaps of these glasses can miss those of real films by about 2 eV either way. Silica's is 9.9 eV against a measured 8.9 (Afanas'ev and Stesmans, 2000), and MgO's barriers on GaN are 2.3 eV for holes and 0.1 for electrons, against a measured 1.2 and 2.8 (Supardan and colleagues, 2019)."], "caution": "Some of these results are doubtful; see the notes after them.", "quench_ps": 13.8, "barriers_ev": {"electrons": 1.529, "holes": 1.0}, "r2scan_gap_at_one_k_point_ev": 2.085, "largest_force_left_ev_angstrom": 0.04, "structure_from_learned_potential": {"lattice_angstrom": [[9.567, 5.524, 0.0], [-9.567, 5.524, 0.0], [0.0, 0.0, 50.418]], "sites_fractional": [["Ga", 0.9986, 0.4967, 0.555], ["Ga", 0.1663, 0.8302, 0.556], ["Ga", 0.9994, 0.9984, 0.5576], ["Ga", 0.1645, 0.3307, 0.5567], ["Ga", 0.3308, 0.6616, 0.5568], ["Ga", 0.3321, 0.1615, 0.5562], ["Ga", 0.4975, 0.4968, 0.5546], ["Ga", 0.6656, 0.8305, 0.5571], ["Ga", 0.4989, 0.9944, 0.5572], ["Ga", 0.6623, 0.327, 0.5549], ["Ga", 0.8325, 0.6654, 0.5563], ["Ga", 0.8314, 0.1616, 0.5559], ["N", 0.1661, 0.6638, 0.5436], ["N", 0.3339, 0.9952, 0.5436], ["N", 0.1661, 0.1639, 0.5443], ["N", 0.3301, 0.4957, 0.5433], ["N", 0.4984, 0.8287, 0.5443], ["N", 0.4969, 0.3288, 0.5433], ["N", 0.6668, 0.6663, 0.5435], ["N", 0.8325, 0.9955, 0.5442], ["N", 0.6643, 0.1612, 0.5436], ["N", 0.8299, 0.4964, 0.5436], ["N", 0.9988, 0.8323, 0.544], ["N", 0.9968, 0.3288, 0.5432], ["Ga", 0.1671, 0.6666, 0.5049], ["Ga", 0.3338, 0.9993, 0.505], ["Ga", 0.1665, 0.1663, 0.5054], ["Ga", 0.3325, 0.4994, 0.5048], ["Ga", 0.4999, 0.8328, 0.5053], ["Ga", 0.4993, 0.3325, 0.5046], ["Ga", 0.6672, 0.6674, 0.5049], ["Ga", 0.8334, 0.9991, 0.5052], ["Ga", 0.6663, 0.1655, 0.5049], ["Ga", 0.833, 0.4999, 0.5049], ["Ga", 0.9998, 0.8336, 0.5052], ["Ga", 0.9998, 0.3326, 0.5048], ["N", 0.0, 0.5, 0.4923], ["N", 0.1667, 0.8333, 0.4923], ["N", 0.0, 0.0, 0.4923], ["N", 0.1667, 0.3333, 0.4923], ["N", 0.3333, 0.6667, 0.4923], ["N", 0.3333, 0.1667, 0.4923], ["N", 0.5, 0.5, 0.4923], ["N", 0.6667, 0.8333, 0.4923], ["N", 0.5, 0.0, 0.4923], ["N", 0.6667, 0.3333, 0.4923], ["N", 0.8333, 0.6667, 0.4923], ["N", 0.8333, 0.1667, 0.4923], ["Ga", 0.0, 0.5, 0.4535], ["Ga", 0.1667, 0.8333, 0.4535], ["Ga", 0.0, 0.0, 0.4535], ["Ga", 0.1667, 0.3333, 0.4535], ["Ga", 0.3333, 0.6667, 0.4535], ["Ga", 0.3333, 0.1667, 0.4535], ["Ga", 0.5, 0.5, 0.4535], ["Ga", 0.6667, 0.8333, 0.4535], ["Ga", 0.5, 0.0, 0.4535], ["Ga", 0.6667, 0.3333, 0.4535], ["Ga", 0.8333, 0.6667, 0.4535], ["Ga", 0.8333, 0.1667, 0.4535], ["N", 0.1667, 0.6667, 0.4408], ["N", 0.3333, 1.0, 0.4408], ["N", 0.1667, 0.1667, 0.4408], ["N", 0.3333, 0.5, 0.4408], ["N", 0.5, 0.8333, 0.4408], ["N", 0.5, 0.3333, 0.4408], ["N", 0.6667, 0.6667, 0.4408], ["N", 0.8333, 1.0, 0.4408], ["N", 0.6667, 0.1667, 0.4408], ["N", 0.8333, 0.5, 0.4408], ["N", 0.0, 0.8333, 0.4408], ["N", 1.0, 0.3333, 0.4408], ["Ga", 0.1667, 0.6667, 0.402], ["Ga", 0.3333, 1.0, 0.402], ["Ga", 0.1667, 0.1667, 0.402], ["Ga", 0.3333, 0.5, 0.402], ["Ga", 0.5, 0.8333, 0.402], ["Ga", 0.5, 0.3333, 0.402], ["Ga", 0.6667, 0.6667, 0.402], ["Ga", 0.8333, 1.0, 0.402], ["Ga", 0.6667, 0.1667, 0.402], ["Ga", 0.8333, 0.5, 0.402], ["Ga", 0.0, 0.8333, 0.402], ["Ga", 1.0, 0.3333, 0.402], ["N", 0.0, 0.5, 0.3893], ["N", 0.1667, 0.8333, 0.3893], ["N", 0.0, 0.0, 0.3893], ["N", 0.1667, 0.3333, 0.3893], ["N", 0.3333, 0.6667, 0.3893], ["N", 0.3333, 0.1667, 0.3893], ["N", 0.5, 0.5, 0.3893], ["N", 0.6667, 0.8333, 0.3893], ["N", 0.5, 0.0, 0.3893], ["N", 0.6667, 0.3333, 0.3893], ["N", 0.8333, 0.6667, 0.3893], ["N", 0.8333, 0.1667, 0.3893], ["Ga", 0.0, 0.5, 0.3505], ["Ga", 0.1667, 0.8333, 0.3505], ["Ga", 0.0, 0.0, 0.3505], ["Ga", 0.1667, 0.3333, 0.3505], ["Ga", 0.3333, 0.6667, 0.3505], ["Ga", 0.3333, 0.1667, 0.3505], ["Ga", 0.5, 0.5, 0.3505], ["Ga", 0.6667, 0.8333, 0.3505], ["Ga", 0.5, 0.0, 0.3505], ["Ga", 0.6667, 0.3333, 0.3505], ["Ga", 0.8333, 0.6667, 0.3505], ["Ga", 0.8333, 0.1667, 0.3505], ["N", 0.1667, 0.6667, 0.3378], ["N", 0.3333, 1.0, 0.3378], ["N", 0.1667, 0.1667, 0.3378], ["N", 0.3333, 0.5, 0.3378], ["N", 0.5, 0.8333, 0.3378], ["N", 0.5, 0.3333, 0.3378], ["N", 0.6667, 0.6667, 0.3378], ["N", 0.8333, 1.0, 0.3378], ["N", 0.6667, 0.1667, 0.3378], ["N", 0.8333, 0.5, 0.3378], ["N", 0.0, 0.8333, 0.3378], ["N", 1.0, 0.3333, 0.3378], ["H", 0.3333, 1.0, 0.3175], ["H", 0.1667, 0.1667, 0.3175], ["H", 0.3333, 0.5, 0.3175], ["H", 0.5, 0.8333, 0.3175], ["H", 0.6667, 0.6667, 0.3175], ["H", 0.6667, 0.1667, 0.3175], ["H", 0.8333, 0.5, 0.3175], ["H", 0.0, 0.8333, 0.3175], ["H", 1.0, 0.3333, 0.3175], ["Ga", 0.9962, 0.502, 0.9983], ["Ga", 0.1617, 0.8346, 0.0014], ["Ga", 0.9946, 1.0, 0.9982], ["Ga", 0.1613, 0.3343, 0.0007], ["Ga", 0.3335, 0.6685, 0.0006], ["Ga", 0.3311, 0.1684, 0.0007], ["Ga", 0.4966, 0.5007, 0.0019], ["Ga", 0.6659, 0.8412, 0.9984], ["Ga", 0.4959, 0.0021, 0.0001], ["Ga", 0.661, 0.3345, 0.0007], ["Ga", 0.8312, 0.6662, 0.0023], ["Ga", 0.8288, 0.1726, 0.9971], ["N", 0.1647, 0.6666, 0.0121], ["N", 0.3303, 0.0015, 0.0131], ["N", 0.162, 0.1663, 0.0115], ["N", 0.329, 0.4994, 0.0136], ["N", 0.4992, 0.8367, 0.0123], ["N", 0.4959, 0.3342, 0.0138], ["N", 0.6635, 0.6715, 0.012], ["N", 0.8317, 0.0073, 0.0116], ["N", 0.6624, 0.168, 0.0124], ["N", 0.8301, 0.4993, 0.0132], ["N", 0.9961, 0.8358, 0.0135], ["N", 0.9948, 0.335, 0.0117], ["Ga", 0.1661, 0.666, 0.0512], ["Ga", 0.3335, 0.0003, 0.0517], ["Ga", 0.1656, 0.1661, 0.051], ["Ga", 0.3326, 0.4997, 0.0519], ["Ga", 0.5006, 0.834, 0.0513], ["Ga", 0.4998, 0.3332, 0.0521], ["Ga", 0.6663, 0.6681, 0.0514], ["Ga", 0.8334, 0.0016, 0.0506], ["Ga", 0.6668, 0.1667, 0.0512], ["Ga", 0.8333, 0.4996, 0.0516], ["Ga", 0.9998, 0.8344, 0.0518], ["Ga", 0.9984, 0.3332, 0.0508], ["N", 0.0, 0.5, 0.0642], ["N", 0.1667, 0.8333, 0.0642], ["N", 0.0, 0.0, 0.0642], ["N", 0.1667, 0.3333, 0.0642], ["N", 0.3333, 0.6667, 0.0642], ["N", 0.3333, 0.1667, 0.0642], ["N", 0.5, 0.5, 0.0642], ["N", 0.6667, 0.8333, 0.0642], ["N", 0.5, 0.0, 0.0642], ["N", 0.6667, 0.3333, 0.0642], ["N", 0.8333, 0.6667, 0.0642], ["N", 0.8333, 0.1667, 0.0642], ["Ga", 0.0, 0.5, 0.103], ["Ga", 0.1667, 0.8333, 0.103], ["Ga", 0.0, 0.0, 0.103], ["Ga", 0.1667, 0.3333, 0.103], ["Ga", 0.3333, 0.6667, 0.103], ["Ga", 0.3333, 0.1667, 0.103], ["Ga", 0.5, 0.5, 0.103], ["Ga", 0.6667, 0.8333, 0.103], ["Ga", 0.5, 0.0, 0.103], ["Ga", 0.6667, 0.3333, 0.103], ["Ga", 0.8333, 0.6667, 0.103], ["Ga", 0.8333, 0.1667, 0.103], ["N", 0.1667, 0.6667, 0.1157], ["N", 0.3333, 1.0, 0.1157], ["N", 0.1667, 0.1667, 0.1157], ["N", 0.3333, 0.5, 0.1157], ["N", 0.5, 0.8333, 0.1157], ["N", 0.5, 0.3333, 0.1157], ["N", 0.6667, 0.6667, 0.1157], ["N", 0.8333, 1.0, 0.1157], ["N", 0.6667, 0.1667, 0.1157], ["N", 0.8333, 0.5, 0.1157], ["N", 0.0, 0.8333, 0.1157], ["N", 1.0, 0.3333, 0.1157], ["Ga", 0.1667, 0.6667, 0.1545], ["Ga", 0.3333, 1.0, 0.1545], ["Ga", 0.1667, 0.1667, 0.1545], ["Ga", 0.3333, 0.5, 0.1545], ["Ga", 0.5, 0.8333, 0.1545], ["Ga", 0.5, 0.3333, 0.1545], ["Ga", 0.6667, 0.6667, 0.1545], ["Ga", 0.8333, 1.0, 0.1545], ["Ga", 0.6667, 0.1667, 0.1545], ["Ga", 0.8333, 0.5, 0.1545], ["Ga", 0.0, 0.8333, 0.1545], ["Ga", 1.0, 0.3333, 0.1545], ["N", 0.0, 0.5, 0.1672], ["N", 0.1667, 0.8333, 0.1672], ["N", 0.0, 0.0, 0.1672], ["N", 0.1667, 0.3333, 0.1672], ["N", 0.3333, 0.6667, 0.1672], ["N", 0.3333, 0.1667, 0.1672], ["N", 0.5, 0.5, 0.1672], ["N", 0.6667, 0.8333, 0.1672], ["N", 0.5, 0.0, 0.1672], ["N", 0.6667, 0.3333, 0.1672], ["N", 0.8333, 0.6667, 0.1672], ["N", 0.8333, 0.1667, 0.1672], ["Ga", 0.0, 0.5, 0.2061], ["Ga", 0.1667, 0.8333, 0.2061], ["Ga", 0.0, 0.0, 0.2061], ["Ga", 0.1667, 0.3333, 0.2061], ["Ga", 0.3333, 0.6667, 0.2061], ["Ga", 0.3333, 0.1667, 0.2061], ["Ga", 0.5, 0.5, 0.2061], ["Ga", 0.6667, 0.8333, 0.2061], ["Ga", 0.5, 0.0, 0.2061], ["Ga", 0.6667, 0.3333, 0.2061], ["Ga", 0.8333, 0.6667, 0.2061], ["Ga", 0.8333, 0.1667, 0.2061], ["N", 0.1667, 0.6667, 0.2187], ["N", 0.3333, 1.0, 0.2187], ["N", 0.1667, 0.1667, 0.2187], ["N", 0.3333, 0.5, 0.2187], ["N", 0.5, 0.8333, 0.2187], ["N", 0.5, 0.3333, 0.2187], ["N", 0.6667, 0.6667, 0.2187], ["N", 0.8333, 1.0, 0.2187], ["N", 0.6667, 0.1667, 0.2187], ["N", 0.8333, 0.5, 0.2187], ["N", 0.0, 0.8333, 0.2187], ["N", 1.0, 0.3333, 0.2187], ["H", 0.3333, 1.0, 0.239], ["H", 0.1667, 0.1667, 0.239], ["H", 0.3333, 0.5, 0.239], ["H", 0.5, 0.8333, 0.239], ["H", 0.6667, 0.6667, 0.239], ["H", 0.6667, 0.1667, 0.239], ["H", 0.8333, 0.5, 0.239], ["H", 0.0, 0.8333, 0.239], ["H", 1.0, 0.3333, 0.239], ["O", 0.8237, 0.1505, 0.5929], ["O", 0.19, 0.2036, 0.6405], ["O", 0.494, 0.3311, 0.6358], ["Sc", 0.1628, 0.4954, 0.6159], ["O", 0.8015, 0.5286, 0.8165], ["O", 0.527, 0.881, 0.9132], ["Sc", 0.0015, 0.6645, 0.6146], ["Sc", 0.6507, 0.0162, 0.9419], ["O", 0.9963, 0.4955, 0.5918], ["Sc", 0.8266, 0.318, 0.6121], ["O", 0.8274, 0.0299, 0.7113], ["O", 0.8357, 0.6709, 0.9652], ["Nb", 0.3511, 0.7527, 0.9025], ["Nb", 0.9504, 0.4819, 0.6667], ["O", 0.3618, 0.6529, 0.9648], ["O", 0.0686, 0.7056, 0.801], ["O", 0.0745, 0.6478, 0.7417], ["Nb", 0.8235, 0.8056, 0.9449], ["Sc", 0.6622, 0.4892, 0.6113], ["Sc", 0.6966, 0.5958, 0.6766], ["O", 0.3329, 0.1305, 0.5922], ["O", 0.2322, 0.8106, 0.9181], ["O", 0.0432, 0.6294, 0.6938], ["Nb", 0.0036, 0.9685, 0.7777], ["O", 0.9035, 0.533, 0.914], ["Sc", 0.331, 0.8973, 0.8423], ["O", 0.7941, 0.6583, 0.8611], ["O", 0.8003, 0.1895, 0.9609], ["O", 0.5346, 0.8209, 0.6418], ["O", 0.3692, 0.3806, 0.9219], ["O", 0.1399, 0.8387, 0.8523], ["Sc", 0.6443, 0.5136, 0.8394], ["O", 0.6983, 0.078, 0.7478], ["Nb", 0.2339, 0.75, 0.7179], ["O", 0.4164, 0.1544, 0.9162], ["O", 0.2759, 0.5629, 0.914], ["O", 0.5983, 0.3541, 0.8646], ["O", 0.656, 0.1434, 0.6342], ["O", 0.9843, 0.3319, 0.6338], ["O", 0.4862, 0.5196, 0.6792], ["O", 0.8302, 0.6556, 0.5933], ["O", 0.348, 0.7532, 0.8672], ["O", 0.4864, 0.9962, 0.9627], ["O", 0.9775, 0.5105, 0.9621], ["Sc", 0.8037, 0.366, 0.9393], ["Sc", 0.7821, 0.6089, 0.9001], ["Nb", 0.6864, 0.9123, 0.7426], ["O", 0.3619, 0.7532, 0.8095], ["O", 0.9352, 0.3348, 0.6846], ["O", 0.5274, 0.5855, 0.8202], ["Sc", 0.8782, 0.89, 0.7025], ["O", 0.314, 0.6725, 0.697], ["Nb", 0.4829, 0.3301, 0.9409], ["O", 0.474, 0.0578, 0.868], ["O", 0.3493, 0.1684, 0.9636], ["O", 0.1662, 0.3578, 0.9634], ["O", 0.7917, 0.4834, 0.6832], ["O", 0.0012, 0.8251, 0.6347], ["O", 0.9661, 0.9732, 0.9622], ["O", 0.8083, 0.6796, 0.7115], ["Nb", 0.8874, 0.563, 0.7229], ["Sc", 0.4906, 0.7087, 0.6808], ["O", 0.2802, 0.925, 0.6999], ["O", 0.1412, 0.3288, 0.5927], ["Sc", 0.3204, 0.9864, 0.9443], ["O", 0.3309, 0.496, 0.6379], ["O", 0.9462, 0.7924, 0.9193], ["O", 0.8294, 0.4788, 0.6337], ["O", 0.516, 0.9973, 0.5944], ["Nb", 0.3608, 0.3531, 0.6539], ["O", 0.3095, 0.0263, 0.6432], ["Sc", 0.0088, 0.1752, 0.6173], ["O", 0.6868, 0.8686, 0.961], ["Sc", 0.2561, 0.8517, 0.7822], ["O", 0.008, 0.0105, 0.595], ["O", 0.3444, 0.2309, 0.685], ["O", 0.9368, 0.8726, 0.8089], ["O", 0.0666, 0.9836, 0.685], ["O", 0.8332, 0.5836, 0.7596], ["O", 0.7711, 0.8002, 0.6699], ["Nb", 0.5602, 0.2088, 0.8893], ["O", 0.3453, 0.8271, 0.7466], ["O", 0.8239, 0.0084, 0.6337], ["O", 0.3419, 0.9849, 0.8082], ["O", 0.65, 0.3121, 0.5925], ["O", 0.1038, 0.6049, 0.6417], ["Sc", 0.8676, 0.2267, 0.7211], ["O", 0.4725, 0.4731, 0.9651], ["Sc", 0.8237, 0.8223, 0.6292], ["Sc", 0.4851, 0.1472, 0.6159], ["O", 0.3012, 0.5065, 0.7794], ["O", 0.0684, 0.155, 0.7839], ["O", 0.6938, 0.1928, 0.9112], ["O", 0.5798, 0.7834, 0.7717], ["O", 0.59, 0.7974, 0.7134], ["Sc", 0.1595, 0.9846, 0.6133], ["O", 0.3288, 0.6406, 0.5932], ["O", 0.6523, 0.627, 0.6349], ["O", 0.8099, 0.3786, 0.7283], ["O", 0.5145, 0.5087, 0.5907], ["O", 0.9639, 0.4079, 0.7864], ["Sc", 0.4909, 0.6467, 0.6133], ["O", 0.1607, 0.8448, 0.9652], ["O", 0.0426, 0.3083, 0.7382], ["O", 0.1393, 0.9367, 0.7648], ["O", 0.1505, 0.825, 0.5924], ["O", 0.6449, 0.3461, 0.9642], ["O", 0.6554, 0.831, 0.5948], ["Nb", 0.3161, 0.491, 0.9453], ["Sc", 0.0344, 0.6861, 0.9386], ["Nb", 0.6505, 0.9804, 0.6205], ["O", 0.633, 0.4019, 0.9163], ["Nb", 0.9168, 0.5447, 0.7879], ["O", 0.6832, 0.693, 0.92], ["Sc", 0.9688, 0.7526, 0.835], ["Nb", 0.2465, 0.0402, 0.6778], ["O", 0.8581, 0.902, 0.7506], ["Sc", 0.0995, 0.3454, 0.7735], ["Nb", 0.4441, 0.6563, 0.7966]]}, "structure_after_r2scan": {"lattice_angstrom": [[9.567, 5.524, 0.0], [-9.567, 5.524, 0.0], [0.0, 0.0, 50.418]], "sites_fractional": [["Ga", 0.9994, 0.4982, 0.5553], ["Ga", 0.1671, 0.8319, 0.5563], ["Ga", 0.0003, 0.0003, 0.5578], ["Ga", 0.1648, 0.3323, 0.5569], ["Ga", 0.3321, 0.6635, 0.5568], ["Ga", 0.3333, 0.163, 0.5563], ["Ga", 0.4978, 0.4987, 0.5544], ["Ga", 0.667, 0.8321, 0.5571], ["Ga", 0.5, 0.9961, 0.5573], ["Ga", 0.6634, 0.3279, 0.5548], ["Ga", 0.8341, 0.6677, 0.5557], ["Ga", 0.8326, 0.1641, 0.5564], ["N", 0.167, 0.6655, 0.5437], ["N", 0.3351, 0.9967, 0.5437], ["N", 0.1669, 0.1657, 0.5445], ["N", 0.3302, 0.4971, 0.5433], ["N", 0.4999, 0.8305, 0.5444], ["N", 0.498, 0.3304, 0.5433], ["N", 0.6676, 0.668, 0.5433], ["N", 0.8337, 0.9979, 0.5444], ["N", 0.6654, 0.1623, 0.5436], ["N", 0.831, 0.4979, 0.5436], ["N", 0.0008, 0.8351, 0.5439], ["N", 0.9976, 0.3306, 0.5434], ["Ga", 0.1672, 0.6669, 0.505], ["Ga", 0.3339, 0.9994, 0.5051], ["Ga", 0.1666, 0.1666, 0.5055], ["Ga", 0.3323, 0.4995, 0.5049], ["Ga", 0.5, 0.8331, 0.5054], ["Ga", 0.4994, 0.3327, 0.5047], ["Ga", 0.6673, 0.6676, 0.5049], ["Ga", 0.8336, 0.9996, 0.5054], ["Ga", 0.6665, 0.1656, 0.5049], ["Ga", 0.8332, 0.5, 0.5048], ["Ga", 0.0003, 0.8342, 0.5052], ["Ga", 0.9997, 0.3328, 0.5049], ["N", 0.0, 0.5, 0.4923], ["N", 0.1667, 0.8333, 0.4923], ["N", 0.0, 0.0, 0.4923], ["N", 0.1667, 0.3333, 0.4923], ["N", 0.3333, 0.6667, 0.4923], ["N", 0.3333, 0.1667, 0.4923], ["N", 0.5, 0.5, 0.4923], ["N", 0.6667, 0.8333, 0.4923], ["N", 0.5, 0.0, 0.4923], ["N", 0.6667, 0.3333, 0.4923], ["N", 0.8333, 0.6667, 0.4923], ["N", 0.8333, 0.1667, 0.4923], ["Ga", 0.0, 0.5, 0.4535], ["Ga", 0.1667, 0.8333, 0.4535], ["Ga", 0.0, 0.0, 0.4535], ["Ga", 0.1667, 0.3333, 0.4535], ["Ga", 0.3333, 0.6667, 0.4535], ["Ga", 0.3333, 0.1667, 0.4535], ["Ga", 0.5, 0.5, 0.4535], ["Ga", 0.6667, 0.8333, 0.4535], ["Ga", 0.5, 0.0, 0.4535], ["Ga", 0.6667, 0.3333, 0.4535], ["Ga", 0.8333, 0.6667, 0.4535], ["Ga", 0.8333, 0.1667, 0.4535], ["N", 0.1667, 0.6667, 0.4408], ["N", 0.3333, 1.0, 0.4408], ["N", 0.1667, 0.1667, 0.4408], ["N", 0.3333, 0.5, 0.4408], ["N", 0.5, 0.8333, 0.4408], ["N", 0.5, 0.3333, 0.4408], ["N", 0.6667, 0.6667, 0.4408], ["N", 0.8333, 1.0, 0.4408], ["N", 0.6667, 0.1667, 0.4408], ["N", 0.8333, 0.5, 0.4408], ["N", 0.0, 0.8333, 0.4408], ["N", 1.0, 0.3333, 0.4408], ["Ga", 0.1667, 0.6667, 0.402], ["Ga", 0.3333, 1.0, 0.402], ["Ga", 0.1667, 0.1667, 0.402], ["Ga", 0.3333, 0.5, 0.402], ["Ga", 0.5, 0.8333, 0.402], ["Ga", 0.5, 0.3333, 0.402], ["Ga", 0.6667, 0.6667, 0.402], ["Ga", 0.8333, 1.0, 0.402], ["Ga", 0.6667, 0.1667, 0.402], ["Ga", 0.8333, 0.5, 0.402], ["Ga", 0.0, 0.8333, 0.402], ["Ga", 1.0, 0.3333, 0.402], ["N", 0.0, 0.5, 0.3893], ["N", 0.1667, 0.8333, 0.3893], ["N", 0.0, 0.0, 0.3893], ["N", 0.1667, 0.3333, 0.3893], ["N", 0.3333, 0.6667, 0.3893], ["N", 0.3333, 0.1667, 0.3893], ["N", 0.5, 0.5, 0.3893], ["N", 0.6667, 0.8333, 0.3893], ["N", 0.5, 0.0, 0.3893], ["N", 0.6667, 0.3333, 0.3893], ["N", 0.8333, 0.6667, 0.3893], ["N", 0.8333, 0.1667, 0.3893], ["Ga", 0.0, 0.5, 0.3505], ["Ga", 0.1667, 0.8333, 0.3505], ["Ga", 0.0, 0.0, 0.3505], ["Ga", 0.1667, 0.3333, 0.3505], ["Ga", 0.3333, 0.6667, 0.3505], ["Ga", 0.3333, 0.1667, 0.3505], ["Ga", 0.5, 0.5, 0.3505], ["Ga", 0.6667, 0.8333, 0.3505], ["Ga", 0.5, 0.0, 0.3505], ["Ga", 0.6667, 0.3333, 0.3505], ["Ga", 0.8333, 0.6667, 0.3505], ["Ga", 0.8333, 0.1667, 0.3505], ["N", 0.1667, 0.6667, 0.3378], ["N", 0.3333, 1.0, 0.3378], ["N", 0.1667, 0.1667, 0.3378], ["N", 0.3333, 0.5, 0.3378], ["N", 0.5, 0.8333, 0.3378], ["N", 0.5, 0.3333, 0.3378], ["N", 0.6667, 0.6667, 0.3378], ["N", 0.8333, 1.0, 0.3378], ["N", 0.6667, 0.1667, 0.3378], ["N", 0.8333, 0.5, 0.3378], ["N", 0.0, 0.8333, 0.3378], ["N", 1.0, 0.3333, 0.3378], ["H", 0.3333, 1.0, 0.3175], ["H", 0.1667, 0.1667, 0.3175], ["H", 0.3333, 0.5, 0.3175], ["H", 0.5, 0.8333, 0.3175], ["H", 0.6667, 0.6667, 0.3175], ["H", 0.6667, 0.1667, 0.3175], ["H", 0.8333, 0.5, 0.3175], ["H", 0.0, 0.8333, 0.3175], ["H", 1.0, 0.3333, 0.3175], ["Ga", 0.0015, 0.5044, 0.9992], ["Ga", 0.1671, 0.8349, 0.0007], ["Ga", 0.999, 0.9999, 0.9978], ["Ga", 0.1656, 0.3348, 0.0005], ["Ga", 0.3384, 0.6682, 0.0006], ["Ga", 0.3362, 0.1693, 0.0001], ["Ga", 0.5013, 0.5014, 0.002], ["Ga", 0.6711, 0.8403, 0.9985], ["Ga", 0.5013, 0.0028, 0.0001], ["Ga", 0.6659, 0.3349, 0.0011], ["Ga", 0.8325, 0.6663, 0.0029], ["Ga", 0.8345, 0.1737, 0.9982], ["N", 0.1706, 0.6684, 0.0124], ["N", 0.335, 0.0024, 0.0129], ["N", 0.1666, 0.1666, 0.0113], ["N", 0.3331, 0.4992, 0.0137], ["N", 0.5039, 0.8371, 0.0123], ["N", 0.5, 0.3345, 0.0138], ["N", 0.6655, 0.6717, 0.013], ["N", 0.8368, 0.0073, 0.0119], ["N", 0.6668, 0.1685, 0.0128], ["N", 0.834, 0.5003, 0.0135], ["N", 0.0007, 0.8354, 0.0131], ["N", 0.0007, 0.337, 0.0122], ["Ga", 0.167, 0.6665, 0.0512], ["Ga", 0.334, 0.0004, 0.0514], ["Ga", 0.1662, 0.1661, 0.0508], ["Ga", 0.3329, 0.4997, 0.0519], ["Ga", 0.5011, 0.8341, 0.0511], ["Ga", 0.5, 0.3331, 0.052], ["Ga", 0.6662, 0.668, 0.0517], ["Ga", 0.8341, 0.0014, 0.0506], ["Ga", 0.667, 0.1666, 0.0513], ["Ga", 0.8337, 0.4996, 0.0518], ["Ga", 0.0006, 0.8345, 0.0515], ["Ga", 0.9994, 0.3335, 0.051], ["N", 0.0, 0.5, 0.0642], ["N", 0.1667, 0.8333, 0.0642], ["N", 0.0, 0.0, 0.0642], ["N", 0.1667, 0.3333, 0.0642], ["N", 0.3333, 0.6667, 0.0642], ["N", 0.3333, 0.1667, 0.0642], ["N", 0.5, 0.5, 0.0642], ["N", 0.6667, 0.8333, 0.0642], ["N", 0.5, 0.0, 0.0642], ["N", 0.6667, 0.3333, 0.0642], ["N", 0.8333, 0.6667, 0.0642], ["N", 0.8333, 0.1667, 0.0642], ["Ga", 0.0, 0.5, 0.103], ["Ga", 0.1667, 0.8333, 0.103], ["Ga", 0.0, 0.0, 0.103], ["Ga", 0.1667, 0.3333, 0.103], ["Ga", 0.3333, 0.6667, 0.103], ["Ga", 0.3333, 0.1667, 0.103], ["Ga", 0.5, 0.5, 0.103], ["Ga", 0.6667, 0.8333, 0.103], ["Ga", 0.5, 0.0, 0.103], ["Ga", 0.6667, 0.3333, 0.103], ["Ga", 0.8333, 0.6667, 0.103], ["Ga", 0.8333, 0.1667, 0.103], ["N", 0.1667, 0.6667, 0.1157], ["N", 0.3333, 1.0, 0.1157], ["N", 0.1667, 0.1667, 0.1157], ["N", 0.3333, 0.5, 0.1157], ["N", 0.5, 0.8333, 0.1157], ["N", 0.5, 0.3333, 0.1157], ["N", 0.6667, 0.6667, 0.1157], ["N", 0.8333, 1.0, 0.1157], ["N", 0.6667, 0.1667, 0.1157], ["N", 0.8333, 0.5, 0.1157], ["N", 0.0, 0.8333, 0.1157], ["N", 1.0, 0.3333, 0.1157], ["Ga", 0.1667, 0.6667, 0.1545], ["Ga", 0.3333, 1.0, 0.1545], ["Ga", 0.1667, 0.1667, 0.1545], ["Ga", 0.3333, 0.5, 0.1545], ["Ga", 0.5, 0.8333, 0.1545], ["Ga", 0.5, 0.3333, 0.1545], ["Ga", 0.6667, 0.6667, 0.1545], ["Ga", 0.8333, 1.0, 0.1545], ["Ga", 0.6667, 0.1667, 0.1545], ["Ga", 0.8333, 0.5, 0.1545], ["Ga", 0.0, 0.8333, 0.1545], ["Ga", 1.0, 0.3333, 0.1545], ["N", 0.0, 0.5, 0.1672], ["N", 0.1667, 0.8333, 0.1672], ["N", 0.0, 0.0, 0.1672], ["N", 0.1667, 0.3333, 0.1672], ["N", 0.3333, 0.6667, 0.1672], ["N", 0.3333, 0.1667, 0.1672], ["N", 0.5, 0.5, 0.1672], ["N", 0.6667, 0.8333, 0.1672], ["N", 0.5, 0.0, 0.1672], ["N", 0.6667, 0.3333, 0.1672], ["N", 0.8333, 0.6667, 0.1672], ["N", 0.8333, 0.1667, 0.1672], ["Ga", 0.0, 0.5, 0.2061], ["Ga", 0.1667, 0.8333, 0.2061], ["Ga", 0.0, 0.0, 0.2061], ["Ga", 0.1667, 0.3333, 0.2061], ["Ga", 0.3333, 0.6667, 0.2061], ["Ga", 0.3333, 0.1667, 0.2061], ["Ga", 0.5, 0.5, 0.2061], ["Ga", 0.6667, 0.8333, 0.2061], ["Ga", 0.5, 0.0, 0.2061], ["Ga", 0.6667, 0.3333, 0.2061], ["Ga", 0.8333, 0.6667, 0.2061], ["Ga", 0.8333, 0.1667, 0.2061], ["N", 0.1667, 0.6667, 0.2187], ["N", 0.3333, 1.0, 0.2187], ["N", 0.1667, 0.1667, 0.2187], ["N", 0.3333, 0.5, 0.2187], ["N", 0.5, 0.8333, 0.2187], ["N", 0.5, 0.3333, 0.2187], ["N", 0.6667, 0.6667, 0.2187], ["N", 0.8333, 1.0, 0.2187], ["N", 0.6667, 0.1667, 0.2187], ["N", 0.8333, 0.5, 0.2187], ["N", 0.0, 0.8333, 0.2187], ["N", 1.0, 0.3333, 0.2187], ["H", 0.3333, 1.0, 0.239], ["H", 0.1667, 0.1667, 0.239], ["H", 0.3333, 0.5, 0.239], ["H", 0.5, 0.8333, 0.239], ["H", 0.6667, 0.6667, 0.239], ["H", 0.6667, 0.1667, 0.239], ["H", 0.8333, 0.5, 0.239], ["H", 0.0, 0.8333, 0.239], ["H", 1.0, 0.3333, 0.239], ["O", 0.8269, 0.1585, 0.5934], ["O", 0.1969, 0.2096, 0.6399], ["O", 0.5011, 0.3367, 0.6356], ["Sc", 0.1695, 0.5025, 0.6157], ["O", 0.8688, 0.5738, 0.8139], ["O", 0.5597, 0.8835, 0.9143], ["Sc", 0.0022, 0.6673, 0.6151], ["Sc", 0.67, 0.0214, 0.9427], ["O", 0.9973, 0.4983, 0.5921], ["Sc", 0.8283, 0.3258, 0.6128], ["O", 0.8892, 0.0473, 0.7173], ["O", 0.8069, 0.6616, 0.9667], ["Nb", 0.3842, 0.7572, 0.9033], ["Nb", 0.9718, 0.4773, 0.6676], ["O", 0.3668, 0.6485, 0.965], ["O", 0.1244, 0.7601, 0.7967], ["O", 0.0952, 0.6653, 0.7421], ["Nb", 0.8366, 0.8052, 0.9447], ["Sc", 0.6639, 0.4927, 0.6095], ["Sc", 0.7197, 0.5896, 0.6717], ["O", 0.3346, 0.1342, 0.5923], ["O", 0.2654, 0.8202, 0.9174], ["O", 0.0714, 0.6257, 0.6943], ["Nb", 0.0512, 0.0278, 0.7869], ["O", 0.929, 0.527, 0.9137], ["Sc", 0.3899, 0.905, 0.8413], ["O", 0.8505, 0.67, 0.8615], ["O", 0.8159, 0.1953, 0.9622], ["O", 0.5462, 0.8298, 0.6416], ["O", 0.3857, 0.3833, 0.9218], ["O", 0.1976, 0.8404, 0.8514], ["Sc", 0.7066, 0.5295, 0.8385], ["O", 0.736, 0.0984, 0.7485], ["Nb", 0.2603, 0.7629, 0.7174], ["O", 0.4438, 0.1617, 0.9163], ["O", 0.2922, 0.565, 0.9146], ["O", 0.6522, 0.3716, 0.8653], ["O", 0.6598, 0.1495, 0.6346], ["O", 0.9863, 0.3398, 0.635], ["O", 0.5129, 0.5265, 0.6778], ["O", 0.8336, 0.6627, 0.5925], ["O", 0.3899, 0.7582, 0.8685], ["O", 0.5014, 0.9999, 0.9627], ["O", 0.989, 0.5175, 0.9633], ["Sc", 0.8212, 0.37, 0.9404], ["Sc", 0.8155, 0.6135, 0.8999], ["Nb", 0.7347, 0.937, 0.7462], ["O", 0.4396, 0.7712, 0.8176], ["O", 0.9797, 0.3437, 0.6863], ["O", 0.5957, 0.6044, 0.8203], ["Sc", 0.8736, 0.8835, 0.6989], ["O", 0.3654, 0.7055, 0.6987], ["Nb", 0.4999, 0.3323, 0.9405], ["O", 0.5153, 0.0696, 0.8686], ["O", 0.3616, 0.1699, 0.9633], ["O", 0.1742, 0.3531, 0.9633], ["O", 0.8127, 0.4732, 0.6837], ["O", 0.9982, 0.827, 0.6342], ["O", 0.9807, 0.9733, 0.9618], ["O", 0.8343, 0.6843, 0.7061], ["Nb", 0.91, 0.5693, 0.7222], ["Sc", 0.5436, 0.7289, 0.6823], ["O", 0.2876, 0.9316, 0.6998], ["O", 0.1411, 0.3327, 0.5929], ["Sc", 0.337, 0.9907, 0.9438], ["O", 0.336, 0.5004, 0.638], ["O", 0.9701, 0.7796, 0.9228], ["O", 0.8286, 0.4888, 0.6338], ["O", 0.5193, 0.0014, 0.5944], ["Nb", 0.3694, 0.3598, 0.6542], ["O", 0.3141, 0.0296, 0.6428], ["Sc", 0.0152, 0.182, 0.6184], ["O", 0.7, 0.869, 0.9617], ["Sc", 0.3003, 0.923, 0.7795], ["O", 0.0058, 0.0116, 0.5954], ["O", 0.3463, 0.2367, 0.6847], ["O", 0.0075, 0.9263, 0.8175], ["O", 0.0701, 0.9802, 0.6819], ["O", 0.855, 0.6014, 0.757], ["O", 0.7586, 0.7956, 0.6676], ["Nb", 0.5945, 0.2205, 0.8896], ["O", 0.3637, 0.8514, 0.7461], ["O", 0.8299, 0.0154, 0.634], ["O", 0.4115, 0.0074, 0.8082], ["O", 0.653, 0.3142, 0.5922], ["O", 0.1104, 0.61, 0.6412], ["Sc", 0.9184, 0.2438, 0.7239], ["O", 0.4827, 0.4735, 0.9653], ["Sc", 0.8253, 0.8281, 0.6254], ["Sc", 0.4863, 0.1499, 0.6161], ["O", 0.3492, 0.5293, 0.7835], ["O", 0.0998, 0.2072, 0.7954], ["O", 0.7183, 0.1982, 0.9126], ["O", 0.6103, 0.8026, 0.7717], ["O", 0.6573, 0.8172, 0.7144], ["Sc", 0.161, 0.9881, 0.6135], ["O", 0.333, 0.6462, 0.5932], ["O", 0.6586, 0.6319, 0.6327], ["O", 0.8517, 0.3905, 0.7297], ["O", 0.5133, 0.5124, 0.5903], ["O", 0.0174, 0.4567, 0.7859], ["Sc", 0.4949, 0.6519, 0.6138], ["O", 0.1787, 0.8425, 0.9646], ["O", 0.0899, 0.3295, 0.7418], ["O", 0.1946, 0.0218, 0.7697], ["O", 0.1517, 0.8288, 0.5926], ["O", 0.655, 0.3437, 0.9647], ["O", 0.6634, 0.8361, 0.5948], ["Nb", 0.3261, 0.4868, 0.9455], ["Sc", 0.0718, 0.6834, 0.9363], ["Nb", 0.6567, 0.9886, 0.6204], ["O", 0.6564, 0.4114, 0.9173], ["Nb", 0.9765, 0.5954, 0.7834], ["O", 0.7175, 0.7137, 0.9162], ["Sc", 0.0244, 0.7738, 0.8357], ["Nb", 0.2517, 0.0447, 0.6774], ["O", 0.8913, 0.9443, 0.7645], ["Sc", 0.1489, 0.3855, 0.777], ["Nb", 0.5023, 0.6748, 0.7994]]}, "definitions": "The barrier for holes is the channel's valence edge less the insulator's, and that for electrons is the insulator's conduction edge less the channel's. By our own rule, the glass's valence edge passes over one filled level for every 20 anions, which in oxides usually puts it 0.2 to 0.7 eV under the highest, and with nitrogen can put it further. Its conduction edge passes over up to as many empty levels that are spread over fewer than ten atoms.", "notes_on_the_results": {"known_limit": "Against 12 measured cases on GaN and SiC, ten of this method's conduction edges were within about 0.8 eV, as often high as low. MgO's was about 3 eV too low, and that of an oxide of Al and Ti 1.5 eV too high. So a change in the barrier for electrons between insulators was no better than predicting none. "}, "run_times": ["r²SCAN and HSE06 on the channel's crystal (4 atoms): 11 s on 16 vCPUs (Intel Xeon).", "melt, quench and vibrations of the glass with PET-MAD, 6 runs (104 atoms): 2,080 to 2,595 s each on 4 vCPUs (AMD EPYC).", "r²SCAN relaxation of the glass in the DFT code, 6 runs (104 atoms): 195 to 730 s each on 16 vCPUs (AMD EPYC, Intel Xeon).", "levels of the glass in the DFT code, once with HSE06 and twice with dielectric-dependent PBE0, 6 runs (104 atoms): 246 to 1,120 s each on 16 vCPUs (AMD EPYC, Intel Xeon).", "melt and quench of the insulator on the channel with PET-MAD, 10 runs (287 atoms): 770 to 1,794 s each on 16 vCPUs (AMD EPYC, Intel Xeon).", "r²SCAN relaxation of the stack in the DFT code, 10 runs (377 atoms): 385 to 1,036 s each on 16 vCPUs (AMD EPYC, Intel Xeon)."]}